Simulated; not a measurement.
{"formula": "CsAgMoCl6", "space_group": "P312", "property": "Bader charges", "method": {"name": "r²SCAN+U+rVV10 (U = 2.7 eV on Mo), with Bader's analysis of the density", "program": "our DFT code", "known_error": "In our tests on over 100 crystals, our DFT code's and VASP's mean charges of an element differed by 0.01 e in the median, and by about 0.3 e at most, in perchlorates, where our DFT code's match a calculation with all the electrons."}, "notes": ["A Bader charge is not an oxidation state: in a salt it's usually smaller, and in an alloy it also counts how the atoms share the space.", "Our own script averages the atoms' charges, and gives any maximum of the density on a bond between two like atoms of a non-metal or metalloid to those atoms.", "The remaining notes are on the crystal's structure and ground state.", "r²SCAN+U+rVV10 can choose the wrong magnetic order, or give one to a crystal that really has none."], "caution": "The crystal's structure or ground state is in some doubt; see the notes after the results.", "structure": {"cell": {"a": 6.689, "c": 7.595}, "sites": [["Cs", "1a", 0, 0, 0], ["Ag", "1d", "1/3", "2/3", 0.5], ["Mo", "1f", "2/3", "1/3", 0.5], ["Cl", "6l", 0.3792, 0.0354, 0.6839]], "relaxed_in": "r²SCAN+U+rVV10 (U = 2.7 eV on Mo)", "starting_structure": "a calculated one from the Alexandria database"}, "values": {"mean_charges_e": {"Cs": 0.9, "Ag": 0.66, "Mo": 2.0, "Cl": -0.59}, "mean_basin_volumes_Å3": {"Cs": 38.6, "Ag": 19.4, "Mo": 12.5, "Cl": 31.3}}, "ground_state": {"method": "r²SCAN+U+rVV10", "program": "our DFT code", "energy_above_hull_meV_per_atom": 92, "magnetic_order": "ferromagnetic", "kind_of_order_is_decided_in_this_method": false}, "notes_on_the_results": {"notes": ["The basins leave out 12% of the cell, where the density is under 0.001 electrons per bohr³.", "The remaining notes are on the crystal's structure and ground state.", "The magnetic order is undecided, since the lowest states are too close to rank with confidence.", "The gap in r²SCAN+U+rVV10 may be too narrow, but a U on Mo or W can also open a gap in a crystal that is really a metal."]}, "run_times": {"this_property": ["Our DFT code, r²SCAN+U+rVV10 single point with Bader charges (9 atoms, 150 k-points, spin-polarised): 1.7 min on 4 vCPUs (Intel Xeon)."]}}